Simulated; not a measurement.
{"formula": "BaAgSeF", "space_group": "P4/nmm", "property": "point defect", "of": {"defect": "Br on Se's site"}, "method": {"name": "DD-RSH-CAM supercell at one k-point, with the atoms held where r²SCAN left them after a search in PBEsol, and corrected for its size", "program": "VASP 6.6.1, with our DFT code for the band gap and the permittivities, and pydefect 0.10.1 for the correction", "known_error": "Seventeen donors' levels were 0.19 eV from measured ones on average, but the six deeper than 0.1 eV were 0.4 off and the worst 1.7."}, "notes": ["Charges from +1 to −1 were calculated, in a supercell of 48 atoms whose images lie 9.7 Å apart. There, at one mean-value k-point, away from Γ, VASP relaxed twelve defect structures with PBEsol, and then, with r²SCAN, the best at each charge that the defect held. A relaxation stops, often at its first step in the second functional, once it is predicted to gain under 4 meV more in the first or 8 meV in the second, and that gain is counted. One that runs out of steps may have up to 50 meV left. The size correction (after Kumagai and Oba) uses a static permittivity of 12.7 to 14.8 by axis.", "Only the nearest neighbours are listed, so longer bonds may be left out.", "In our tests on seven alkali halides, DD-RSH-CAM's gap was within 0.45 eV of the measured one in five, and 0.8 and 1.3 eV too wide in the two fluorides. So this gap may be too wide, and levels may lie nearer one edge or both than is given.", "The remaining notes are on the crystal's structure and ground state.", "r²SCAN puts Cu's and Ag's filled d levels too high, so such a compound's gap is typically 0.6 to 1.1 eV too narrow, and can close."], "caution": "Some of these results are doubtful; see the notes after them.", "values": {"host_band_gap_eV": 3.02, "stable_charges": null, "transition_levels": [{"charges": "+1/-1", "above_valence_band_eV": null, "below_conduction_band_eV": null}]}, "structure": {"origin_choice": 2, "cell": {"a": 4.354, "c": 9.489}, "sites": [["Ag", "2a", 0.75, 0.25, 0], ["Ba", "2c", 0.25, 0.25, 0.3411], ["Se", "2c", 0.25, 0.25, 0.8185], ["F", "2b", 0.75, 0.25, 0.5]], "relaxed_in": "r²SCAN", "starting_structure": "a calculated one from the Materials Project"}, "ground_state": {"method": "r²SCAN", "program": "our DFT code", "energy_above_hull_meV_per_atom": 0, "magnetic_order": "none"}, "notes_on_the_results": {"notes": ["VASP then ran DD-RSH-CAM on two of the defect's structures and on the perfect cell, with the atoms held. Those are the states that were stable in r²SCAN or might become so, and the hybrid hasn't tested any other charge. The valence-band top is the perfect cell's highest level, moved by r²SCAN's step from its k-point to the true top, and the gap of 3.0 eV is DD-RSH-CAM's by our DFT code. DD-RSH-CAM's share of exact exchange falls from 100% at short range to 20% at long range, which is the inverse of the crystal's electronic permittivity, and is half way between at 0.4 Å.", "As the Fermi level rises through the gap, the defect's charge seems to go from +1 to −1. (+1/−1) isn't settled: at a charge of 0, the search for a trapped electron found only one that has at most a quarter of its orbital on any one atom, and whose depth this method can't give. Whatever that state's energy, the charges +1 and −1 cross 2.63 eV above the valence-band top and 0.39 eV below the conduction-band bottom, so the donor level is at least that deep. The charge of −1 may not be stable at all, since the state at a charge of 0 may lie lower.", "Counting from the valence-band top, the study from r²SCAN's energies, in HSE06's gap of 2.3 eV, has (+1/−1) unsettled at 2.02 eV.", "At a charge of +1, it has 4 Ag at 3.12 to 3.15 Å, 4 Ba at 3.47 Å and 4 F at 3.73 Å, where Se had 4 Ag at 2.78 Å, 4 Ba at 3.43 Å and 4 F at 3.72 Å. At a charge of −1, it has 4 F at 3.10 Å, 5 Ba at 3.19 to 3.44 Å and 4 Ag at 3.37 to 3.45 Å, where Se had 4 Ag at 2.78 Å and 4 Ba at 3.43 Å, and lies 1.0 Å off the site."]}, "run_times": {"this_property": ["Our DFT code, r²SCAN DFPT permittivity and Born charges with their ground state (8 atoms, 72 k-points, further k-points of its own for the field's response): 2.1 min on 4 vCPUs (Intel Xeon).", "Our DFT code, RPA@r²SCAN dielectric matrix at one q-point with its ground state (8 atoms, 4 k-points, 751 empty bands, 150 eV screening cutoff): 17 s on 16 vCPUs (Intel Xeon).", "Our DFT code, DD-RSH-CAM single point (8 atoms, 64 k-points): 40 s on 16 vCPUs (Intel Xeon).", "Our DFT code, r²SCAN single point (8 atoms, 64 k-points): 11 s on 4 vCPUs (AMD EPYC).", "Our DFT code, HSE06 single point (8 atoms, 64 k-points): 13 s on 16 vCPUs (AMD EPYC).", "Our DFT code, r²SCAN single point with band energies (8 atoms, 147 k-points, bands at 4 k-points): 11 s on 4 vCPUs (AMD EPYC).", "Our DFT code, r²SCAN DFPT Γ-point phonons, permittivity and Born charges with their ground state (8 atoms, 72 k-points, further k-points of its own for the field's response): 31 s on 16 vCPUs (AMD EPYC).", "pydefect, finite-size charge corrections, 16 runs: 2 to 4 s each on 4 vCPUs, summing to 45 s.", "Its runs, timed or not, include those on the perfect crystal, and the semilocal search for the defect's structures."]}}